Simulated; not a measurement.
{"fragment": "I", "formula": "I", "face": "γ-TiAl(110)", "about": "Part of a network of reactions for the thermal atomic layer deposition of TiAl on itself. The slab was cut from the crystal at rev-vdW-DF2's lattice (a = 2.808, c = 4.064 Å), and is 8.4 Å thick, with its lowest 57% of atoms held and Al outermost. Its indices are those of the usual four-atom cell, whose a is √2 times that one. In rev-vdW-DF2 it had the lowest surface energy, by only 1 to 3%, of 8 endings of 5 low-index faces that aren't polar, each in its smallest cell, at chemical potentials midway between those of the film's equilibria with its two neighbouring solids. In rev-vdW-DF2's tests of this slab with Cl, CO and an adatom, a finer k-mesh than the energies' moved an energy of adsorption by up to 0.02 eV (1.3%), a wider cell (where the site was the same) by 0.02 eV (1.4%), and more held layers by 0.09 eV (6.0%), where the percentages are of those energies' mean size. The film is taken to be this form of the crystal, though it may grow in another, or be amorphous. The clean slab has no moment in rev-vdW-DF2, but r²SCAN+rVV10 has a magnetic state that is 5 meV an atom lower, which isn't used.", "method": "Plane-wave PAW DFT. rev-vdW-DF2 made the structures and vibrations, from starts that learned potentials proposed, and r²SCAN+rVV10, optB88-vdW and RPBE are single points on those structures. optB88-vdW is close kin to rev-vdW-DF2, so their agreement shows little, and RPBE has no dispersion, so it binds large fragments too weakly. A star marks what is adsorbed. Each fragment is alone in its cell on a clean face, where a film that grows is crowded and rough. Energies are electronic, with no zero-point energy unless they say so. The slab is Al48Ti36, with its lowest 48 atoms held, in a cell of 1.37 nm² by 25 Å, with a dipole correction. Its k-mesh is 2×2 shifted for structures and 3×3 for energies, which are extrapolated from a Gaussian smearing of 0.2 eV. Each energy had a search for lower electronic states. rev-vdW-DF2's also tested for a magnet, and the other methods have spin only where it found one. Free molecules and solids were relaxed in rev-vdW-DF2 too, in cells and meshes of their own, and each method has one cutoff for them and the slab. Atoms count as bonded within 1.22 times the sum of their covalent radii plus 0.1 Å, and hollows of different stacking aren't told apart. Wavenumbers are with the slab held still, so by the reduced mass the stretch of a bond to one of its atoms is too low, by up to about half where that atom is much the lighter.", "search": "The learned potential PET-MAD relaxed 32 starts, which were made by docking it at random sites. Another learned potential relaxed 48 more starts. DFT relaxed 3 of the proposed structures.", "known_errors": ["Against 9 binding energies of H, O and small molecules on Ru, Rh and Ir, derived from measurements, the mean absolute error was 0.33 eV (29% of the mean size) in rev-vdW-DF2, 0.49 (43%) in r²SCAN+rVV10, 0.33 (29%) in optB88-vdW and 0.29 (25%) in RPBE. In rev-vdW-DF2, all of them were too strong. RPBE's error is mostly that of NH₃ and two alkanes, which it binds too weakly or not at all. In rev-vdW-DF2, 7 differences between them of over 0.2 eV (0.61 on average) were 25% off, and 100% had the right sign. So rev-vdW-DF2 missed our pass mark (0.2 eV and 25%, with differences under 50% off and 85% right in sign). Trends between faces are barely tested. No measured case had a halogen, a precursor or a large ligand, or was on Mo or a compound.", "A random 75 early fragments were searched again, about three times as hard and from another seed. In rev-vdW-DF2 that found a state over 0.1 eV lower (3% of a mean formation energy) in 6 of them, by at most 0.8 eV. The larger ones among them had had about 50 to 65 starts on PET-MAD, where later ones have 112."], "adsorption_energy_eV": {"reaction": "I(g) → I*", "unpaired_electrons_in_the_gas": 1, "rev-vdW-DF2": -2.59, "r²SCAN+rVV10": -2.6, "optB88-vdW": -2.6, "RPBE": -2.19, "range": "0.41 eV, 16% of their mean size (0.01 eV without RPBE)", "signs": "agree"}, "formation_energy_eV": {"reaction": "HI(g) → I* + 0.5 H2(g)", "rev-vdW-DF2": -1.46, "r²SCAN+rVV10": -1.51, "optB88-vdW": -1.53, "RPBE": -1.15, "range": "0.38 eV, 27% of their mean size (0.07 eV without RPBE)", "signs": "agree"}, "desorption": {"about": "Whole, by detailed balance with an ideal gas, assuming that every collision sticks with no barrier, on 15 sites a nm². It may react sooner. The adsorbate's atoms vibrate harmonically on a rigid slab, with imaginary modes and those under 50 cm⁻¹ raised to that, which understates the entropy of what is loosely bound.", "°C": [200, 300, 400], "rev-vdW-DF2_zero_point_change_on_adsorbing_eV": 0.01, "free_energy_of_adsorption_at_10_Pa_eV": {"rev-vdW-DF2": [-1.61, -1.41, -1.21], "r²SCAN+rVV10": [-1.62, -1.42, -1.22], "optB88-vdW": [-1.63, -1.42, -1.22], "RPBE": [-1.21, -1.01, -0.81]}, "log10_rate_constant_per_s": {"rev-vdW-DF2": [-13.3, -8.6, -5.3], "r²SCAN+rVV10": [-13.4, -8.7, -5.4], "optB88-vdW": [-13.5, -8.7, -5.4], "RPBE": [-9.0, -5.0, -2.3], "range": [4.5, 3.7, 3.1], "range_without_RPBE": [0.2, 0.1, 0.1]}}, "in_rev-vdW-DF2": {"bonded": "I to 2 Al", "bonds_to_the_slab_Å": {"I1–Al(s)": [2.8, 2.8]}, "bader_charge_e": -0.71, "work_function_eV": {"clean": 4.29, "with_it": 4.48}, "largest_move_of_a_slab_atom_Å": 0.08, "wavenumbers_cm-1": "26 44 100", "poses_and_their_eV_above_it_on_the_structures_mesh": [["I to 2 Al", 0.0], ["I to 2 Al and 2 Ti", 0.13]], "structure_Å": "I1 0.00 0.00 2.46; Al(s) 0.00 -1.45 0.07; Al(s) 0.00 1.45 0.07"}, "run_times": ["a search for a fragment's poses with the learned potential PET-MAD (85 atoms): 46 s on 16 vCPUs (Intel Xeon).", "relaxations with a learned potential, and not DFT (85 atoms): 3 s on one shared H100.", "rev-vdW-DF2 relaxation of a slab, 4 runs (84 to 85 atoms): 24 to 80 s each on 16 vCPUs (AMD EPYC).", "rev-vdW-DF2 single point on a slab, with a search for lower electronic states, 3 runs (84 to 85 atoms): 22 to 471 s each on 16 vCPUs (AMD EPYC, Intel Xeon).", "r²SCAN+rVV10 single point on a slab, with a search for lower electronic states, 2 runs (84 to 85 atoms): 85 to 140 s each on 16 vCPUs (AMD EPYC).", "optB88-vdW single point on a slab, with a search for lower electronic states, 2 runs (84 to 85 atoms): 35 to 43 s each on 16 vCPUs (AMD EPYC).", "RPBE single point on a slab, with a search for lower electronic states, 2 runs (84 to 85 atoms): 26 to 50 s each on 16 vCPUs (AMD EPYC, Intel Xeon).", "rev-vdW-DF2 force constants of an adsorbate by finite differences in the DFT code (85 atoms): 250 s on 16 vCPUs (Intel Xeon)."]}